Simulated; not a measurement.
{"formula": "NiSiSe", "space_group": "Pca2_1", "property": "Bader charges", "method": {"name": "r²SCAN, with Bader's analysis of the density", "program": "our DFT code", "known_error": "In our tests on over 100 crystals, our DFT code's and VASP's mean charges of an element differed by 0.01 e in the median, and by about 0.3 e at most, in perchlorates, where our DFT code's match a calculation with all the electrons."}, "notes": ["A Bader charge is not an oxidation state: in a salt it's usually smaller, and in an alloy it also counts how the atoms share the space.", "Our own script averages the atoms' charges, and gives any maximum of the density on a bond between two like atoms of a non-metal or metalloid to those atoms."], "caution": "The crystal's structure or ground state is in some doubt; see the notes after the results.", "values": {"mean_charges_e": {"Ni": -0.21, "Si": 0.88, "Se": -0.67}, "mean_basin_volumes_Å3": {"Ni": 12.8, "Si": 13.1, "Se": 20.2}}, "structure": {"cell": {"a": 5.68, "b": 5.756, "c": 5.645}, "sites": [["Ni", "4a", 0.0101, 0.2406, 0], ["Si", "4a", 0.1196, 0.1195, 0.3787], ["Se", "4a", 0.1201, 0.6357, 0.1155]], "relaxed_in": "r²SCAN", "starting_structure": "a calculated one from the Alexandria database"}, "ground_state": {"method": "r²SCAN", "program": "our DFT code", "energy_above_hull_meV_per_atom": 202, "magnetic_order": "none"}, "notes_on_the_results": {"notes": ["The remaining notes are on the crystal's structure and ground state.", "In r²SCAN, a gap as narrow as this crystal's is often half the real one, or less."]}, "run_times": {"this_property": ["Our DFT code, r²SCAN single point with Bader charges (12 atoms, 200 k-points): 38 s on 4 vCPUs (Intel Xeon)."]}}